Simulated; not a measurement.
{"formula": "LaNiAu", "space_group": "C2/m", "property": "Bader charges", "method": {"name": "r²SCAN, with Bader's analysis of the density", "program": "our DFT code", "known_error": "In our tests on over 100 crystals, our DFT code's and VASP's mean charges of an element differed by 0.01 e in the median, and by about 0.3 e at most, in perchlorates, where our DFT code's match a calculation with all the electrons."}, "notes": ["A Bader charge is not an oxidation state: in a salt it's usually smaller, and in an alloy it also counts how the atoms share the space.", "Our own script averages the atoms' charges, and gives any maximum of the density on a bond between two like atoms of a non-metal or metalloid to those atoms.", "Electrons between the atoms, as in an electride, count as an atom's unless the density has a maximum there.", "The values leave out spin–orbit coupling."], "values": {"mean_charges_e": {"La": 1.56, "Ni": -0.66, "Au": -0.9}, "mean_basin_volumes_Å3": {"La": 22.0, "Ni": 17.9, "Au": 26.6}}, "structure": {"cell": {"a": 16.442, "b": 4.13, "c": 3.997, "beta": 101.48}, "sites": [["La", "4i", 0.1109, 0, 0.3478], ["Ni", "4i", 0.4643, 0, 0.2202], ["Au", "4i", 0.3062, 0, 0.08]], "relaxed_in": "r²SCAN", "starting_structure": "a calculated one from the Alexandria database"}, "ground_state": {"method": "r²SCAN", "program": "our DFT code", "energy_above_hull_meV_per_atom": 63, "magnetic_order": "none"}, "run_times": {"this_property": ["Our DFT code, r²SCAN single point with Bader charges (6 atoms, 675 k-points): 32 s on 4 vCPUs (AMD EPYC)."]}}